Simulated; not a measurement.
{"formula": "ScMgAg4", "space_group": "C2/m", "property": "orbital make-up of the electronic states", "method": {"name": "r²SCAN, with Löwdin's projections of the states", "program": "our DFT code", "known_error": "In our tests on 61 crystals, our DFT code and VASP agreed within 0.05 eV on a centre and 1 point on a share nine times in ten, but another choice of orbitals often changes a share by 10 to 60% of itself, and typically moves a centre by 0.1 eV, or by 0.3 for an early metal's d and 0.7 for a metal's p."}, "notes": ["Our DFT code projects the states on free atoms' orbitals, made orthogonal by Löwdin's method, and our own script averages over energy, so counts and shares are approximate.", "A shell's centre is the mean energy of the middle 80% of its filled states, over all its element's atoms, and its marks are the means around their 10% and 90% points. Its count includes its share of the bonds, so a formally empty shell has one too.", "Energies are from the Fermi level, and states are counted down to −12 eV, or −17 for Sc 3d. A shell may have gaps between its marks, so its centre is a mean and needn't be a level. Weight in a distant band can pull a mark far out, and the centre too.", "Densities of states are of both spins, and are converged to about 5%, except beside narrow peaks and in dips. Those at the Fermi level are averaged over about 0.1 eV, so beside a steep edge they take in its tail.", "The d shell of Sc is wide enough to take in part of the neighbours' states, so its weight in the filled states and at the Fermi level can be too high."], "caution": "Some of these results are doubtful; see the notes after them.", "structure": {"cell": {"a": 9.594, "b": 3.549, "c": 6.833, "beta": 110.11}, "sites": [["Sc", "2a", 0, 0, 0], ["Mg", "2c", 0, 0, 0.5], ["Ag", "4i", 0.3314, 0, 0.1703], ["Ag", "4i", 0.3363, 0, 0.6629]], "relaxed_in": "r²SCAN", "starting_structure": "a calculated one from the Alexandria database"}, "values": {"filled_shells": {"Sc 3d": {"electrons_per_atom": 1.9, "centre_eV": -1.88, "lower_mark_eV": -5.7, "upper_mark_eV": -0.2}, "Ag 4d": {"electrons_per_atom": 9.8, "centre_eV": -5.12, "lower_mark_eV": -6.0, "upper_mark_eV": -4.1}}, "states_at_the_fermi_level_per_eV_per_atom": 0.45, "mean_states_per_eV_per_atom_in_ranges_from_the_fermi_level": {"−1.5 to 0 eV": 0.38, "−0.3 to 0 eV": 0.45, "0 to 0.3 eV": 0.46, "0 to 1.5 eV": 0.43}, "shares_at_the_fermi_level_percent": {"Sc 3d": 41, "Ag 4d": 5, "the rest": 54}, "states_at_the_fermi_level_per_eV_per_atom_of_its_element": {"Sc 3d": 1.11, "Ag 4d": 0.034}}, "ground_state": {"method": "r²SCAN", "program": "our DFT code", "energy_above_hull_meV_per_atom": 33, "magnetic_order": "none"}, "notes_on_the_results": {"notes": ["Within 1.5 eV of the Fermi level the density of states, per eV and atom and averaged over about 0.1 eV, is highest (0.83) at +1.40 eV. Within 1.5 eV of the Fermi level it is lowest (0.21) at +0.85 eV.", "The rest of the states lies in shells that aren't named, such as most elements' outer s, or in no orbital, as between the atoms. At the Fermi level it is so large that the named shells are a poor description. Most metals' empty p shells aren't projected on, so their neighbours' counts and shares take in part of that weight."]}, "run_times": {"this_property": ["Our DFT code, r²SCAN single point with density of states (6 atoms, 726 k-points, 4,000-point k-mesh for the density of states): 24 s on 16 vCPUs (AMD EPYC)."]}}